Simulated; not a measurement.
{"material": "amorphous Al₇₀Si₂₂Ti₈ oxide", "nominal_atomic_percent": {"Al": 26.42, "O": 62.26, "Si": 8.3, "Ti": 3.02}, "how_its_cells_were_made": "The learned potential PET-MAD-S 1.6 cooled 6 melts of about 98 atoms (starting temperature 3700 to 4200 K) at 82 to 92 K/ps, with its pressure corrected to DFT's, to 45% of their starting temperature, and then to 300 K in a few ps. VASP, in r²SCAN+rVV10 without spin, then relaxed each glass's atoms and volume at 0 K. Springs kept the hot anions from pairing. So fast a quench leaves more disorder than a real glass has, and the composition may really crystallise or unmix.", "cell": "Number 4 of 6. One cell's values scatter about the glass's.", "atoms_in_the_cell": {"Al": 26, "O": 63, "Si": 9, "Ti": 3}, "structure": {"method": "A learned potential's quench, last relaxed in r²SCAN+rVV10 by our DFT code.", "cubic_cell_side_angstrom": 10.595, "positions_angstrom": {"Al": [[5.81, 0.23, 6.09], [2.54, 2.65, 4.01], [2.83, 1.22, 6.78], [3.87, 8.9, 6.33], [1.97, 7.87, 0.85], [8.59, 2.2, 3.4], [0.2, 2.37, 8.51], [1.8, 7.45, 8.74], [7.51, 3.36, 0.85], [5.5, 5.48, 3.52], [9.47, 7.12, 5.64], [9.45, 9.22, 1.6], [10.06, 6.66, 0.56], [10.08, 1.51, 0.5], [7.52, 5.99, 9.32], [4.85, 3.5, 5.88], [3.45, 0.18, 1.94], [0.28, 8.37, 3.69], [9.87, 9.87, 9.18], [6.25, 8.1, 5.1], [5.33, 5.45, 0.44], [2.64, 2.08, 9.55], [7.29, 5.75, 6.05], [6.69, 8.97, 8.2], [4.83, 7.73, 9.83], [7.02, 7.7, 1.78]], "O": [[0.89, 2.13, 10.22], [8.61, 2.42, 5.13], [3.61, 1.79, 2.87], [5.91, 6.31, 5.03], [5.2, 0.07, 2.53], [1.79, 2.13, 7.91], [4.29, 4.38, 7.28], [3.88, 1.13, 8.46], [7.76, 2.45, 7.69], [6.62, 4.12, 6.09], [7.76, 9.68, 1.98], [1.1, 1.68, 4.19], [9.49, 7.29, 3.8], [3.24, 8.79, 2.07], [3.86, 6.4, 3.4], [7.99, 5.4, 7.72], [2.24, 6.21, 1.38], [6.66, 9.96, 4.84], [1.87, 7.9, 4.1], [5.52, 8.53, 6.81], [3.32, 2.54, 5.6], [9.98, 5.46, 1.83], [6.21, 1.18, 9.85], [4.27, 8.53, 4.67], [2.4, 8.25, 7.06], [6.31, 8.36, 3.24], [3.66, 0.71, 0.21], [10.29, 6.45, 7.1], [5.93, 2.75, 1.35], [7.79, 7.57, 6.06], [0.72, 7.39, 10.16], [9.96, 1.67, 2.31], [9.75, 0.94, 8.55], [8.76, 5.36, 5.03], [10.02, 10.32, 0.31], [4.5, 4.82, 1.81], [10.2, 3.9, 8.1], [4.55, 5.87, 9.52], [5.6, 7.22, 0.78], [5.18, 3.78, 4.03], [3.06, 8.09, 9.94], [5.22, 9.46, 9.37], [6.54, 7.38, 8.99], [2.29, 4.21, 3.27], [6.92, 4.82, 10.54], [1.68, 0.3, 1.99], [0.47, 9.01, 8.24], [2.25, 5.81, 8.36], [5.98, 1.93, 5.77], [1.56, 0.03, 6.34], [8.61, 7.66, 0.94], [10.57, 8.6, 5.63], [8.56, 2.26, 10.57], [9.3, 5.89, 9.64], [3.33, 3.66, 9.7], [7.02, 5.99, 2.59], [7.15, 1.2, 3.22], [0.39, 8.18, 1.82], [6.77, 0.06, 7.51], [8.17, 9.58, 9.06], [10.21, 10.01, 3.31], [4.08, 0.04, 6.2], [8.17, 3.66, 2.52]], "Si": [[3.33, 7.97, 3.5], [1.03, 9.2, 6.71], [4.79, 0.43, 9.62], [7.42, 2.72, 6.15], [3.52, 4.86, 8.62], [6.64, 10.09, 3.14], [9.64, 5.36, 8.07], [0.56, 0.73, 3.04], [3.03, 5.3, 2.39]], "Ti": [[5.46, 2.16, 2.89], [7.75, 1.05, 8.83], [8.78, 5.53, 3.14]]}}, "density": {"method": "The volume that VASP's r²SCAN+rVV10 gave after the learned potential's quench.", "known_error": "It was 4% from the measured density (root mean square) in 45 oxide glasses and dense films.", "g_per_cm3": 2.94}, "thermal_conductivity": {"method": "Calculated by the harmonic theory of Allen and Feldman, in r²SCAN+rVV10 without spin, by our plane-wave PAW DFT code. That relaxed the cell's atoms again at its volume, to 0.003 eV/Å, and found its force constants by perturbation theory, at 500 eV and Γ. They were interpolated to 4×4×4 wavevectors, with the long-ranged forces of the Born charges. A mode's diffusivity sums its couplings to the others by the heat flux, and we gave that sum's delta function a Gaussian's standard deviation of 1.5 meV, which is four spacings of the lower half of the modes. The modes have Bose–Einstein statistics, and the structure is frozen at every temperature. Anharmonicity, the long free paths of sound waves, any electrons' heat and a film's interfaces are left out.", "known_error": "It usually reads low, and it failed its check on films. For about 55 bulk oxide glasses at room temperature, it gave a median 0.8 of the measured value, and 0.65 to 1.1 for eight in ten. About a quarter of those were measured as diffusivities, which we multiplied by our own heat capacities. For 19 oxide and nitride films the median was 0.8 too, but that range was 0.5 to 1.6, and it predicted the changes between one laboratory's films no better than assuming none. In–Zn and In–Ga–Zn oxides read 0.45 to 0.75, and no oxide of Hf or Zr could be checked. Other temperatures are nearly unchecked, and the cold values can be much lower still, as Si₃N₄'s was at 100 K.", "at_300_k_w_per_m_k": 1.24, "along_x_y_and_z_at_300_k_w_per_m_k": [1.21, 1.28, 1.21], "by_temperature_w_per_m_k": {"100 K": 0.51, "150 K": 0.777, "200 K": 0.978, "250 K": 1.13, "300 K": 1.24, "400 K": 1.38, "500 K": 1.46, "600 K": 1.51}}, "dielectric_response": {"method": "Perturbation theory in r²SCAN+rVV10 by our DFT code, on a shifted 2×2×2 mesh, with the ions' part from the harmonic modes at Γ. One soft mode can dominate that part in a cell.", "known_error": "These weren't themselves checked against measurements. In 356 oxide cells both constants were a median 2% above those of a method in VASP, whose static constant erred by about 25% against measured oxides. That one was 1.6 to 1.8 times too high for five of nine films with much La or Zr, and only 0.4 to 0.6 of the four highest measured constants, those of Nb₂O₅, SrTa₂O₆, LaLuO₃ and a bismuth borate.", "electronic_dielectric_constant": 2.77, "static_dielectric_constant": 7.28, "mean_born_charges_e": {"Al": 2.81, "O": -1.8, "Si": 3.19, "Ti": 3.93}}, "run_times": ["r²SCAN+rVV10 relaxation, perturbation theory with a field and Allen–Feldman sums in our DFT code (101 atoms): 265 s on 16 vCPUs (AMD EPYC)."]}